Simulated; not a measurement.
{"formula": "Y3Au4Al4", "space_group": "Immm", "property": "optical response and colour of a metal", "method": {"name": "r²SCAN", "program": "dft", "known_error": "In our tests on 21 metals, its reflectance near 633 nm missed the measured one by 4 percentage points in the median, but by 19 to 28 in copper, TiN and AuAl₂, and in an earlier test by 38 in VN."}, "notes": ["The spectrum is that of independent particles, without local fields or spin–orbit coupling. The free electrons' damping isn't calculated, but taken as 0.1 eV. The transitions between bands are smeared by 0.1 eV, and their lifetimes, which would smooth peaks and dips, are left out.", "A reflectance is a flat surface's at normal incidence, and the colour is that of its mirror reflection in daylight. They and ε are means over polarisations. The film is free-standing and has that mean ε, and the sunlight is AM1.5G. The sphere is far smaller than the wavelength, and a value for a range is a mean over photon energy.", "r²SCAN puts the filled d bands of Au too high, so any transitions from them begin too low, in a true metal by some tenths of an eV.", "The lowest plasmon is taken as the first energy at which ε₁ rises through zero with an ε₂ under 2, or under 5 if that zero is sharp. The strongest peak of energy loss can lie far higher. Over 8 eV ε₁ often grazes zero, so the plasmon can be many eV wide, and another zero could have counted. Its energy hasn't been tested against measurement."], "structure": {"cell": {"a": 4.239, "b": 7.184, "c": 14.465}, "sites": [["Y", "2a", 0, 0, 0], ["Y", "4j", 0.5, 0, 0.3793], ["Au", "4h", 0, 0.2033, 0.5], ["Au", "4i", 0, 0, 0.2195], ["Al", "8l", 0, 0.3072, 0.3258]], "relaxed_in": "r²SCAN", "starting_structure": "a guess, made by putting other elements into another crystal's structure, and relaxing or resizing it with learned potentials"}, "values": {"unscreened_plasma_energy_of_free_electrons_eV": 4.18, "least_unscreened_plasma_energy_over_polarisations_eV": 3.3, "polarisation_of_plasmon_and_onset": "along a", "lowest_plasmon_eV": 14.06, "interband_onset_eV": null, "reflectance_percent": {"450 nm": 49, "550 nm": 50, "633 nm": 51, "650 nm": 50}, "permittivity_at_633_nm": {"ε1": 1.5, "ε2": 17}, "interband_ε2": {"0.5 eV": 54, "0.75 eV": 34, "1 eV": 27, "1.25 eV": 19, "1.5 eV": 19, "2 eV": 17, "3 eV": 13, "5 eV": 7.5}, "colour_CIELAB": {"L*": 77, "a*": -1, "b*": 0, "C*": 1}, "sunlight_absorbed_by_an_opaque_piece_percent": 43, "daylight_through_a_10_nm_film_percent": 26, "width_of_hyperbolic_range_eV": 0.0, "absorption_of_a_small_sphere_in_water_um2_per_um3": {"400 to 700 nm": 17, "700 to 1350 nm": 7.1}, "mean_interband_ε2_from_800_to_2500_nm": 28}, "ground_state": {"method": "r²SCAN", "program": "dft", "energy_above_hull_meV_per_atom": 1, "magnetic_order": "none"}, "notes_on_the_results": {"notes": ["The free electrons' plasma energy is 4.18 eV (5.2 along a, 3.8 along b and 3.3 along c). The plasmon is given for light polarised along a, where the crystal conducts best. That polarisation's ε₁ first rises through zero at 1.64 eV, but with an ε₂ of 12 that is too damped to count as a plasmon. The lowest zero that is sharp, or has little loss, is the plasmon at 14.06 eV.", "For light polarised along a, the ε₂ of the transitions between bands is already over 1 at 0.3 eV, the lowest energy that is looked at, so no onset is given. A clear window, in which it stays under 1 just above the plasmon, is looked for only where the plasmon lies under 5 eV.", "At 633 nm, by axis, ε is 4.1 + 15i along a, 4.5 + 20i along b and −4.1 + 17i along c. Depending on the polarisation, it reflects 45% along a, 50% along b and 56% along c, a contrast of 11 points.", "The absorption of a small sphere of it in water has no strong, clear peak between 0.5 and 5 eV, but rises to 69 μm² per μm³ by 5 eV. The sphere's plasmon needs ε₁ near −3.5 and a small ε₂.", "From 1.37 eV to 2.45 eV, ε₁ is negative for one polarisation and positive for another, and that is the widest of several such stretches. But to count as hyperbolic it has to be larger in size than ε₂ in both, and no such range is 0.05 eV wide. Within that stretch it comes nearest at 2.00 eV, where ε is 3.9 + 16i along a, 3.9 + 20i along b and −4.0 + 17i along c."]}, "run_times": {"this_property": ["r²SCAN single point with independent-particle optics (11 atoms, 288 k-points, 144-point k-mesh for the optics, 142 bands, k·p interpolation between the k-points): 1.9 min on 4 vCPUs (AMD EPYC)."]}}